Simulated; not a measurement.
{"formula": "Li2O2", "space_group": "P6_3/mmc", "property": "point defect", "of": {"defect": "S on O's site"}, "method": {"name": "HSE06 supercell at one k-point, with the atoms held where r²SCAN left them after a search in PBEsol, and corrected for its size", "program": "VASP 6.6.1, with our DFT code for the band gap and the permittivities, and pydefect 0.10.1 for the correction", "known_error": "This sort of defect wasn't checked systematically, but donors' levels deeper than 0.1 eV were 0.3 eV from measured ones on average, and anion vacancies' 0.5 eV."}, "notes": ["Charges from +2 to −2 were calculated, in a supercell of 96 atoms whose images lie 9.8 Å apart. There, at one k-point, VASP relaxed 18 defect structures with PBEsol, and then, with r²SCAN, the best at each charge that the defect held. A relaxation stops, often at its first step in the second functional, once it is predicted to gain under 4 meV more in the first or 8 meV in the second, and that gain is counted. One that runs out of steps may have up to 50 meV left. The size correction (after Kumagai and Oba) uses a static permittivity of 7.2 to 11.5 by axis.", "An electron that might trap itself beside it wasn't sought.", "The remaining notes are on the crystal's structure and ground state.", "The gap in r²SCAN is typically 20 to 30% too narrow, by our tests."], "caution": "Some of these results are doubtful; see the notes after them.", "values": {"stable_charges": null, "transition_levels": null}, "structure": {"cell": {"a": 3.112, "c": 7.595}, "sites": [["Li", "2a", 0, 0, 0], ["Li", "2c", "1/3", "2/3", 0.25], ["O", "4f", "1/3", "2/3", 0.6494]], "relaxed_in": "r²SCAN", "starting_structure": "a calculated one from the Materials Project"}, "ground_state": {"method": "r²SCAN", "program": "our DFT code", "energy_above_hull_meV_per_atom": 0, "magnetic_order": "none"}, "notes_on_the_results": {"notes": ["VASP then ran HSE06 on five of the defect's structures and on the perfect cell, with the atoms held. Those are the states that were stable in r²SCAN or might become so, and the hybrid hasn't tested any other charge. The valence-band top is the perfect cell's highest level, moved by r²SCAN's step from its k-point to the true top, and the gap of 4.4 eV is HSE06's by our DFT code.", "Its levels in HSE06 aren't settled, since not every run finished soundly.", "Counting from the valence-band top, the study from r²SCAN's energies, in the same gap, has (+2/+1) at 0.20 eV; (+1/0) at 1.27 eV; (0/−1) at 2.09 eV; (−1/−2) at 3.66 eV. Not all of that study's levels are settled.", "These further numbers aren't settled. By HSE06's own states, at +2, +1, 0 and −1, (+1/0) lies 1.20 eV above the valence-band top, and (0/−1) lies 2.20 eV below the conduction-band bottom."]}, "run_times": {"this_property": ["Our DFT code, r²SCAN single point (8 atoms, 192 k-points): 2 s on 4 vCPUs (AMD EPYC).", "Our DFT code, HSE06 single point with band energies (8 atoms, 192 k-points, bands at 1 k-point): 17 s on 16 vCPUs (AMD EPYC).", "Our DFT code, r²SCAN single point with band energies (8 atoms, 324 k-points, bands at 4 k-points): 4 s on 4 vCPUs (AMD EPYC).", "Our DFT code, r²SCAN DFPT Γ-point phonons, permittivity and Born charges with their ground state (8 atoms, 324 k-points, 400-point k-mesh for the field's response in a reduced basis): 61 s on 16 vCPUs (Intel Xeon).", "pydefect, finite-size charge corrections, 23 runs: 2 to 3 s each on 4 vCPUs (AMD EPYC), summing to 61 s.", "Its runs, timed or not, include those on the perfect crystal, and the semilocal search for the defect's structures."]}}